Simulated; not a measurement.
{"formula": "Sr3GaSb", "space_group": "C2/m", "property": "band gap", "method": {"name": "HSE06, without phonons or spin–orbit coupling, but for the values that name the coupling", "program": "dft", "known_error": "In our tests HSE06 closed several narrow gaps, of up to 0.3 eV, and an optical one of 0.75 eV. A zero can also be false where the real crystal has a lower symmetry."}, "values": {"band_gap_eV": 0.0, "band_gap_with_spin_orbit_eV": 0.0}, "structure": {"cell": {"a": 17.31, "b": 4.504, "c": 9.279, "beta": 94.98}, "sites": [["Sr", "4i", 0.0498, 0, 0.1716], ["Sr", "4i", 0.2408, 0, 0.8157], ["Sr", "4i", 0.3931, 0, 0.4322], ["Ga", "4i", 0.2124, 0, 0.4376], ["Sb", "4i", 0.3913, 0, 0.0755]], "relaxed_in": "r²SCAN+rVV10", "starting_structure": "a calculated one from the Alexandria database"}, "ground_state": {"method": "r²SCAN+rVV10", "program": "dft", "energy_above_hull_meV_per_atom": 117, "band_gap_eV": 0.0, "band_gap_with_spin_orbit_eV": 0.0, "magnetic_order": "none"}, "notes_on_the_results": {"notes": ["When HSE06 is made self-consistent with spin–orbit coupling, there is still no gap."]}, "run_times": {"this_property": ["HSE06 single point with band energies (10 atoms, 48 k-points, bands at 9 k-points): 63 s on 16 vCPUs (Intel Xeon).", "r²SCAN+SOC single point with band energies (10 atoms, 80 k-points, with a search for the band edges over many further k-points): 32 s on 16 vCPUs (AMD EPYC).", "HSE06+SOC single point with band energies (10 atoms, 48 k-points, bands at 3 k-points): 3.9 min on 32 vCPUs (Intel Xeon).", "r²SCAN single point (10 atoms, 30 k-points): 5 s on 4 vCPUs (AMD EPYC).", "r²SCAN single point (10 atoms, 270 k-points): 27 s on 16 vCPUs (Intel Xeon).", "r²SCAN single point with band energies (10 atoms, 144 k-points, bands at 196 k-points): 12 s on 16 vCPUs (AMD EPYC).", "Together these used 2.7 vCPU-hours."]}}